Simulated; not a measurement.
{"formula": "BaPdPtGa2", "space_group": "I-4m2", "property": "plasma frequency and Fermi velocity", "method": {"name": "r²SCAN", "program": "The DFT code and BoltzTraP2 26.3.1", "known_error": "In our tests on 28 metals, its plasma frequencies missed the measured ones by 13% in the median and were mostly too high, most of all in the magnets Fe and FeSn, at 1.7 and 2.6 times the measured."}, "notes": ["BoltzTraP2 interpolated the bands from 1183 irreducible k-points. The sums over the Fermi surface are at 300 K, without spin–orbit coupling. The plasma frequency is Drude's, unscreened. All electrons are taken to have one mean free path λ, which isn't calculated. Correlations that make electrons heavier are left out."], "values": {"plasma_frequency_eV": 5.02, "rms_fermi_velocity_1e5_m_per_s": 6.94, "resistivity_times_mean_free_path_1e-16_ohm_m2": 14.4, "lowest_plasma_frequency_eV": 4.38, "highest_plasma_frequency_eV": 5.32, "resistivity_times_mean_free_path_along_best_axis_1e-16_ohm_m2": 12.9, "resistivity_times_mean_free_path_along_worst_axis_1e-16_ohm_m2": 19.0}, "structure": {"cell": {"a": 4.429, "c": 11.175}, "sites": [["Ba", "2a", 0, 0, 0], ["Pd", "2c", 0, 0.5, 0.25], ["Pt", "2d", 0, 0.5, 0.75], ["Ga", "4e", 0, 0, 0.356]], "relaxed_in": "r²SCAN", "starting_structure": "a calculated one from the Alexandria database"}, "ground_state": {"method": "r²SCAN", "program": "dft", "energy_above_hull_meV_per_atom": 47, "magnetic_order": "none"}, "notes_on_the_results": {"notes": ["The plasma frequency is 5.32 eV in the ab plane and 4.38 along c, with a root mean square of 5.02. On their own k-mesh, these sums have 0.44 states per eV and atom at the Fermi level.", "The resistivity times λ is 12.9 × 10⁻¹⁶ Ω m² in the ab plane and 19.0 along c, with a harmonic mean of 14.4."]}, "run_times": {"this_property": ["r²SCAN single point with band energies, 5 runs (5 atoms, 400 k-points): from 26 s (bands at 89 k-points) to 55 s (bands at 320 k-points) on 4 vCPUs (Intel Xeon), summing to 3.4 min.", "r²SCAN single point with band energies, 2 runs (5 atoms, 400 k-points): 10 s (bands at 444 k-points) and 24 s (bands at 1,183 k-points) on 16 vCPUs.", "BoltzTraP2, band interpolation and Boltzmann transport, 4 runs (5 atoms, 5 bands): from 7 s (444 irreducible k-points) to 16 s (1,183 irreducible k-points) on 4 vCPUs (AMD EPYC), summing to 42 s.", "Together these used 26 vCPU-minutes."]}}